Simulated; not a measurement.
{"material": "Pnma Ir₃Si₄(100) on Fm-3m Ir(100)", "family": "joints between two conductors", "design": {"substrate": "Ir", "film": "Ir3Si4", "fit": 1}, "method": "One abrupt interface between two stoichiometric slabs in vacuum, at 0 K, with the film strained to the substrate. Indices are on the axes of each space group's standard setting. Each crystal was relaxed beforehand in r²SCAN+rVV10 in VASP. The learned potential PET-MAD ranked its faces and endings, and with D3 chose the arrangement, and but for magnetic metals and some other magnets set the film's thinning and inner displacements and each slab's far face, which DFT holds as they are. r²SCAN+rVV10 in our DFT code (PAW, 480 eV, dipole correction) relaxed up to 6 Å on each side of the interface, and the same atoms of each slab alone, for up to three pairs of endings. The values are those of the pair with the highest work of separation less the cost of its two cuts, which is the potential's less what the bare slabs gain in DFT.", "check_against_measurements": {"summary": "The works were compared with published values for 30 pairs. The 6 pairs of solid elements, whose values rest on estimated surface energies, were 0.27 J/m² off (root mean square), but the 24 of a metal on a carbide, nitride or boride, mostly measured as liquid drops and then raised by 28% (the median by which the solid metals' calculated surface energies exceed their liquids' measured surface tensions), were 1.3 J/m² too high on average, and their differences hardly beat predicting none (1.15 against 1.26 J/m²). The work functions of 41 faces, nearly all of elements, were 0.31 eV off, and 0.11 eV too low on average. Works between other compounds, and the distance, are unchecked. About a fifth of the library was added after this comparison: most of its magnets, ordered alloys and semimetals, every crystal of over 24 atoms, and those with Pr, Nd or a noble gas.", "properties": {"work of separation": {"bar": "missed, with an error in a change of 1.18 J/m², against a bar of 0.45 and 1.44 for predicting no change", "least_change_taken_as_resolved": "1.45 J/m²"}, "contact potential": {"bar": "missed, with an error in a change of 0.41 eV, against a bar of 0.30 and 0.82 for predicting no change", "least_change_taken_as_resolved": "0.45 eV"}}}, "warnings": ["Only those faces of Ir₃Si₄ that have small cells were tried, so it may have one of lower energy.", "Nothing tests how far the two crystals would react in time, or whether this interface could be grown. Other faces, endings or oxygen contents can give very different values."], "substrate": {"formula": "Ir", "space_group": "Fm-3m", "lattice_lengths_A": [3.833, 3.833, 3.833], "face": "(100)", "cells_in_the_ending": 1, "outer_planes_before_relaxing": "Ir, Ir at 1.9 Å", "bare_work_function_eV": 5.72}, "film": {"formula": "Ir3Si4", "space_group": "Pnma", "lattice_lengths_A": [18.859, 3.691, 5.79], "face": "(100)", "cells_in_the_ending": 1, "outer_planes_before_relaxing": "Si, Si at 1.0 Å, Ir₂ at 1.6 Å, Si at 2.6 Å", "on_the_relaxed_bare_face": "each element's outermost atom lies at a depth of 0.0 Å for Si and 1.4 Å for Ir", "note": "The lattice lengths are the unstrained crystal's, and the bare levels the strained film's.", "bare_work_function_eV": 4.55}, "fit": "2 cells of Ir₃Si₄(100) on 6 of Ir(100), with [010] along [001], in 44.1 Å² and 98 atoms; the film is strained by +3.8% and −0.7% in the plane and −0.9% along its normal", "values": {"work_of_separation_J_per_m2": 4.9, "shortest_distance_across_A": 2.24, "contact_potential_eV": -1.17}, "standard_errors": {"work_of_separation_J_per_m2": 0.02, "contact_potential_eV": 0.17, "shortest_distance_across_A": 0.05}, "definitions": {"work_of_separation_J_per_m2": "The energy to part the interface into two relaxed slabs, with the film still strained.", "shortest_distance_across_A": "The shortest distance between an atom of the substrate and one of the film.", "contact_potential_eV": "The film's work function less the substrate's, on the bare faces that join.", "standard_errors": "Rough allowances for tied endings, a field in a slab, charge in r²SCAN's bands or a semimetal's gap on the k-mesh. They aren't statistical, and leave out the method's own error."}, "search": ["the learned potential PET-MAD, with D3's dispersion, relaxed 30 placings of 3 pairs of endings, and has a work of separation of 4.78 J/m² for this one", "Ir₃Si₄ ends, before relaxing and in one cell of its face, in Si, Si at 1.0 Å, Ir₂ at 1.6 Å, Si at 2.6 Å"], "other_endings": ["in the same DFT with Ir₃Si₄ ending in Si, Ir₂ at 1.0 Å, Si at 1.6 Å, Si at 2.6 Å, which ranks 0.08 J/m² behind: contact potential −0.82 eV and work of separation 4.85 J/m², with a bare work function of 4.90 eV for Ir₃Si₄ and Si–Ir nearest across (its joined cell's furthest atom, of Si, moved 1.54 Å; less sure, for a rearranged joined cell)", "in the same DFT with Ir₃Si₄ ending in Si, Ir at 0.3 Å, Ir at 1.5 Å, Si at 1.9 Å, which ranks 0.52 J/m² behind: contact potential −0.92 eV and work of separation 4.38 J/m², with a bare work function of 4.80 eV for Ir₃Si₄ and Si–Ir nearest across (its joined cell's furthest atom, of Ir, moved 0.71 Å)", "another pair of endings ties with the first, in this ranking or in the potential's alone, so its values could have come first"], "bonding": "shortest distance across 2.24 Å (Si–Ir, the film's atom first); contacts within 1.17 times their covalent radii and 0.7 Å of both atoms' shortest: Si–Ir 27.2 per nm² at 2.24–2.57 Å, Ir–Ir 4.5 per nm² at 2.91–2.92 Å", "structure": {"cell_A": [[2.71, 2.71, 0.0], [-8.13, 8.13, 0.0], [0.0, 0.0, 44.8]], "symbols": "Ir Ir Ir Ir Ir Ir Ir Ir Ir Ir Ir Ir Ir Ir Ir Ir Ir Ir Ir Ir Ir Ir Ir Ir Ir Ir Ir Ir Ir Ir Ir Ir Ir Ir Ir Ir Ir Ir Ir Ir Ir Ir Si Ir Ir Si Si Si Ir Ir Si Si Ir Ir Si Si Si Ir Ir Si Si Si Ir Ir Si Si Ir Ir Si Si Si Ir Ir Si Si Si Ir Ir Si Si Ir Ir Si Si Si Ir Ir Si Si Si Ir Ir Si Si Ir Ir Si Si", "substrate_atoms": 42, "positions_from_the_learned_potential_A": [[-2.7, 8.12, 7.18], [-4.06, 6.77, 9.01], [-2.71, 8.13, 10.93], [-4.07, 6.78, 12.86], [-2.73, 8.14, 14.8], [-4.06, 6.72, 16.73], [-2.77, 8.15, 18.73], [-5.41, 8.12, 7.18], [-4.06, 9.48, 9.01], [-5.42, 8.13, 10.93], [-4.07, 9.49, 12.86], [-5.4, 8.14, 14.8], [-6.77, 6.8, 16.7], [-5.4, 8.13, 18.54], [0.01, 5.41, 7.18], [-1.35, 4.06, 9.01], [0.0, 5.42, 10.93], [-1.36, 4.07, 12.86], [-0.01, 5.41, 14.79], [-1.38, 4.06, 16.69], [0.0, 5.4, 18.52], [-2.7, 5.41, 7.18], [-1.35, 6.77, 9.01], [-2.71, 5.42, 10.93], [-4.07, 4.07, 12.86], [-2.73, 5.4, 14.77], [-1.41, 6.75, 16.67], [-2.79, 5.32, 18.63], [-5.41, 10.83, 7.18], [-6.77, 9.48, 9.01], [-5.42, 10.84, 10.93], [1.36, 1.36, 12.86], [-8.11, 8.15, 14.77], [1.39, 1.41, 16.68], [-8.03, 8.21, 18.62], [0.01, 2.7, 7.18], [1.36, 4.06, 9.01], [0.0, 2.71, 10.93], [1.36, 4.07, 12.86], [-0.0, 2.73, 14.8], [-1.3, 1.35, 16.72], [-0.01, 2.77, 18.72], [0.0, 4.13, 37.62], [-2.29, 3.71, 37.32], [1.43, 2.71, 36.29], [-0.93, 2.36, 35.96], [-2.85, 4.27, 35.16], [0.71, 3.42, 34.18], [-1.51, 2.93, 33.63], [-5.8, 9.92, 33.59], [0.11, 1.3, 32.62], [-0.57, 4.69, 31.82], [-1.06, 2.46, 30.84], [1.9, 2.25, 30.8], [-2.66, 4.1, 30.25], [0.59, 3.54, 29.25], [-1.61, 5.73, 28.47], [-1.86, 3.27, 28.15], [1.09, 3.02, 26.95], [-7.29, 8.69, 26.63], [-1.36, 2.77, 25.84], [1.89, 2.19, 24.84], [-2.64, 4.09, 24.3], [0.31, 3.84, 24.26], [-0.24, 1.62, 23.31], [-0.69, 5.15, 22.5], [-2.84, 4.74, 21.58], [0.44, 3.2, 21.51], [-1.66, 2.68, 20.62], [-6.5, 9.73, 20.09], [-4.06, 8.2, 37.62], [-6.35, 7.77, 37.32], [-2.64, 6.78, 36.29], [-5.0, 6.42, 35.96], [-6.91, 8.33, 35.16], [-3.35, 7.48, 34.18], [-5.58, 6.99, 33.63], [-1.73, 5.85, 33.59], [-3.96, 5.37, 32.62], [-4.63, 8.76, 31.82], [-5.12, 6.53, 30.84], [-2.16, 6.32, 30.8], [-6.73, 8.16, 30.25], [-3.48, 7.61, 29.25], [-5.68, 9.79, 28.47], [-5.93, 7.33, 28.15], [-2.98, 7.09, 26.95], [-3.23, 4.63, 26.63], [-5.42, 6.83, 25.84], [-2.14, 6.3, 24.84], [-6.74, 8.11, 24.29], [-3.79, 7.87, 24.26], [-4.28, 5.72, 23.25], [-5.1, 8.85, 22.47], [-7.5, 8.31, 21.57], [-3.23, 7.6, 21.51], [-5.48, 7.05, 20.66], [-1.57, 6.54, 20.06]], "relaxed_positions_A": [[-2.7, 8.12, 7.18], [-4.06, 6.77, 9.01], [-2.71, 8.13, 10.93], [-4.07, 6.78, 12.86], [-2.72, 8.12, 14.79], [-4.07, 6.74, 16.71], [-2.77, 8.12, 18.69], [-5.41, 8.12, 7.18], [-4.06, 9.48, 9.01], [-5.42, 8.13, 10.93], [-4.07, 9.49, 12.86], [-5.41, 8.13, 14.79], [-6.77, 6.79, 16.69], [-5.4, 8.11, 18.54], [0.01, 5.41, 7.18], [-1.35, 4.06, 9.01], [0.0, 5.42, 10.93], [-1.36, 4.07, 12.86], [-0.0, 5.41, 14.79], [-1.37, 4.06, 16.69], [0.02, 5.4, 18.54], [-2.7, 5.41, 7.18], [-1.35, 6.77, 9.01], [-2.71, 5.42, 10.93], [-4.07, 4.07, 12.86], [-2.73, 5.4, 14.77], [-1.39, 6.74, 16.67], [-2.79, 5.32, 18.62], [-5.41, 10.83, 7.18], [-6.77, 9.48, 9.01], [-5.42, 10.84, 10.93], [1.36, 1.36, 12.86], [-8.11, 8.15, 14.77], [1.39, 1.39, 16.67], [-8.03, 8.22, 18.61], [0.01, 2.7, 7.18], [1.36, 4.06, 9.01], [0.0, 2.71, 10.93], [1.36, 4.07, 12.86], [0.01, 2.72, 14.79], [-1.32, 1.37, 16.71], [0.01, 2.77, 18.68], [-0.04, 4.14, 37.63], [-2.32, 3.72, 37.33], [1.39, 2.72, 36.29], [-0.97, 2.37, 35.97], [-2.89, 4.28, 35.17], [0.67, 3.43, 34.19], [-1.55, 2.94, 33.63], [-5.84, 9.93, 33.6], [0.07, 1.31, 32.63], [-0.6, 4.7, 31.82], [-1.1, 2.47, 30.85], [1.86, 2.26, 30.8], [-2.7, 4.11, 30.26], [0.55, 3.55, 29.26], [-1.65, 5.74, 28.48], [-1.9, 3.28, 28.15], [1.05, 3.03, 26.96], [-7.33, 8.7, 26.63], [-1.4, 2.78, 25.85], [1.84, 2.21, 24.84], [-2.69, 4.1, 24.32], [0.27, 3.84, 24.27], [-0.28, 1.61, 23.25], [-0.7, 5.14, 22.45], [-2.87, 4.74, 21.58], [0.52, 3.24, 21.51], [-1.61, 2.74, 20.65], [-6.54, 9.73, 20.07], [-4.1, 8.21, 37.63], [-6.39, 7.78, 37.33], [-2.68, 6.79, 36.29], [-5.04, 6.43, 35.97], [-6.95, 8.34, 35.17], [-3.39, 7.49, 34.19], [-5.62, 7.0, 33.63], [-1.77, 5.86, 33.6], [-4.0, 5.38, 32.63], [-4.67, 8.77, 31.82], [-5.16, 6.54, 30.85], [-2.2, 6.33, 30.8], [-6.77, 8.17, 30.26], [-3.52, 7.62, 29.26], [-5.72, 9.8, 28.48], [-5.97, 7.34, 28.15], [-3.01, 7.1, 26.96], [-3.27, 4.64, 26.63], [-5.46, 6.84, 25.85], [-2.19, 6.31, 24.84], [-6.78, 8.13, 24.32], [-3.82, 7.89, 24.27], [-4.31, 5.72, 23.25], [-5.13, 8.84, 22.45], [-7.46, 8.3, 21.58], [-3.25, 7.6, 21.52], [-5.46, 7.02, 20.65], [-1.59, 6.55, 20.06]], "largest_force_eV_per_A": 0.032}, "run_times": ["structure search with the learned potential PET-MAD and D3 (98 atoms): 203 s on 16 vCPUs (Intel Xeon).", "r²SCAN+rVV10 relaxation of a slab in our DFT code, 7 runs (42 to 98 atoms): 50 to 270 s each on 16 vCPUs (AMD EPYC, Intel Xeon).", "r²SCAN+rVV10 single point of a slab in our DFT code, 7 runs (42 to 98 atoms): 49 to 372 s each on 16 vCPUs (AMD EPYC)."]}